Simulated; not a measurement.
{"step": "Cu(P(CH3)3)(Cp)* → Cu(cyclo[CCHCHCHCH])(P(CH3)3)* + H*", "covered_by": "Cu*, 40 in the cell, or 21.9 a nm²", "abbreviations": {"Cp": "cyclopentadienyl, C5H5"}, "face": "θ-CuAl₂(001)", "about": "Part of a network of reactions for the thermal atomic layer deposition of CuAl2 on itself. The slab was cut from the crystal at rev-vdW-DF2's lattice (a = 6.044, c = 4.870 Å), and is 7.1 Å thick, with its lowest 55% of atoms held and Al outermost. In rev-vdW-DF2 it had the lowest surface energy of 29 endings of 9 low-index faces that aren't polar, each in its smallest cell, at chemical potentials midway between those of the film's equilibria with its two neighbouring solids. In rev-vdW-DF2's tests of this slab with Cl, CO and an adatom, a finer k-mesh than the energies' moved an energy of adsorption by up to 0.07 eV (5.8%), a wider cell (where the site was the same) by 0.02 eV (1.8%), and more held layers by 0.10 eV (8.0%), where the percentages are of those energies' mean size. The film is taken to be this form of the crystal, though it may grow in another, or be amorphous.", "method": "Plane-wave PAW DFT in our DFT code. rev-vdW-DF2 made the structures and vibrations, from starts that learned potentials proposed, and r²SCAN+rVV10, optB88-vdW and RPBE are single points on those structures. optB88-vdW is close kin to rev-vdW-DF2, so their agreement shows little. RPBE has no dispersion, so it binds large fragments too weakly, to the slab and to each other. A star marks what is adsorbed. Energies are electronic, with no zero-point energy unless they say so. PET-MAD ran with D3 dispersion. The slab is Al80Cu30, with its lowest 60 atoms held, in a cell of 1.83 nm² by 27.5 Å, with a dipole correction. Its k-mesh is 2×2 shifted for structures and 3×3 for energies, which are extrapolated from a Gaussian smearing of 0.2 eV. Each energy had a search for lower electronic states. rev-vdW-DF2's also tested for a magnet, and the other methods have spin only where it found one. In a bond or a structure the slab's atoms are marked (s) and the layer's (l), and z is from the slab's highest atom under the layer alone. Atoms count as bonded within 1.22 times the sum of their covalent radii plus 0.1 Å, and hollows of different stacking aren't told apart. Wavenumbers are with the slab held still, so by the reduced mass the stretch of a bond to one of its atoms is too low, by up to about half where that atom is much the lighter. The layer is held still too, so the stretch of a heavy atom's bond to one of its light atoms can be several times too low. The layer serves as the surface. Its atoms stay near their places in the lowest arrangement found in which all touch the slab, and none of the slab's moves by over about 1.8 Å. Each energy is taken against that layer alone. Whatever the equation names is added to the whole layer. Whether such a layer would form, or last at a process's temperature, isn't tested here. Each reactant and product is at its lowest found, in a cell of its own with the whole layer.", "the_layer_alone_in_rev-vdW-DF2": {"copies_by_their_bonds": {"Cu to 1 Al": 15, "Cu to 4 Al": 12, "Cu to 6 Al and 2 Cu": 3, "Cu to 2 Al": 3, "Cu to 3 Al and 1 Cu": 2, "Cu to 3 Al": 2, "Cu to 7 Al and 2 Cu": 1, "Cu to 6 Al and 1 Cu": 1, "Cu to 6 Al": 1}, "contacts_of_bonding_length_between_copies": {"Cu–Cu": 100}, "it_rebuilds_the_face": "It moves atoms of the slab by up to about 1.6 Å."}, "search": "The learned potential PET-MAD began 18 scans and 40 guesses with the bonds half made, and refined the lowest. DFT tried 3 of its lowest paths, and a lower one may exist. Moves between sites are taken to be faster than the step.", "known_errors": ["Against 15 barriers of small molecules on Ru, Rh, Ir and NiAl, derived from measurements (three are those of functionals that match molecular beams, one of them RPBE), the mean absolute error was 0.41 eV (46% of the mean size) in rev-vdW-DF2, 0.50 (55%) in r²SCAN+rVV10, 0.35 (39%) in optB88-vdW and 0.16 (18%) in RPBE. On average rev-vdW-DF2 put the 7 from the gas 0.56 eV (77%) too low, the 5 splittings on the surface 0.29 eV (31%) too low and the 3 recombinations 0.28 eV (22%) too high. In rev-vdW-DF2, 29 differences between them of over 0.2 eV (0.87 on average) were 58% off, and 86% had the right sign. So rev-vdW-DF2 missed our pass mark (0.2 eV and 25%, with differences under 50% off and 85% right in sign). RPBE met it. Trends between faces are barely tested. No measured case had a halogen, a precursor or a large ligand, or was on Mo or a silicide.", "In all 26 whole reactions that were checked against tabulated enthalpies (of metal halides, carbonyls and RuO₄), all four methods put the way from the gaseous precursor to the film too far uphill, by a mean 1.6 to 1.9 eV a molecule (47% to 57% of the mean size). Their spread doesn't show this error, and how it's shared among the steps is unknown.", "That check is of clean faces. Among spectators only two values were checked, water's binding among O on Ru and CO's barrier to burning among O on Rh (with 0.44 of a layer, against the measured 0.5), and the mean absolute error was 0.18 eV (20% of the mean size) in rev-vdW-DF2, 0.33 (37%) in r²SCAN+rVV10, 0.18 (21%) in optB88-vdW and 0.27 (30%) in RPBE. These are too few for a pass.", "A lower arrangement may exist. A fragment that is no step's reactant has seldom had such a start.", "Of 161 random states and tops on covered faces, a search twice as long from another seed found one lower by over 0.1 eV for 29 (18%), by 1.12 eV at most, and only a higher one for 25. It found one for 1 of the 2 that had none.", "In 14 random cases with no spin in the narrower cells, VASP's r²SCAN+rVV10 gave the saddles' heights over their two ends within 0.008 eV of this program's on average (1.0% of their mean size), and 0.04 eV at worst."], "outcome": "The top is a saddle that was converged on DFT's forces, with a negative curvature along its mode. DFT relaxations from its two sides gave the structures before and after it. Those could stop at 0.05 eV/Å, so either may be a shelf and no true minimum.", "top_above_the_reactants_eV": {"covered": {"rev-vdW-DF2": 1.31, "r²SCAN+rVV10": 1.22, "optB88-vdW": 1.42, "RPBE": 1.55, "range": "0.33 eV, 24% of their mean size (0.20 eV without RPBE)"}, "clean": {"rev-vdW-DF2": 1.05, "r²SCAN+rVV10": 0.99, "optB88-vdW": 1.09, "RPBE": 0.98}}, "top_above_the_free_molecule_eV": {"covered": {"rev-vdW-DF2": -1.32, "r²SCAN+rVV10": -1.9, "optB88-vdW": -1.33, "RPBE": 0.74, "range": "2.64 eV, 200% of their mean size (0.58 eV without RPBE)", "signs": "differ, but only by RPBE's"}, "clean": {"rev-vdW-DF2": -0.72, "r²SCAN+rVV10": -0.79, "optB88-vdW": -0.85, "RPBE": 0.52}}, "rise_of_the_top_from_the_clean_face_eV": {"rev-vdW-DF2": -0.6, "r²SCAN+rVV10": -1.11, "optB88-vdW": -0.49, "RPBE": 0.22, "range": "1.33 eV, 220% of their mean size (0.62 eV without RPBE)", "signs": "differ, but only by RPBE's"}, "rates": {"about": "By transition-state theory, at kT/h over the highest in free energy of the top and the two sides, with no tunnelling, diffusion or count of equivalent paths. Where two fragments meet, a constant is per site, and is to be multiplied by both coverages. The adsorbate's atoms vibrate harmonically on a rigid slab, with imaginary modes and those under 50 cm⁻¹ raised to that, which understates the entropy of what is loosely bound. They leave out the layer's own vibrations and the entropy of its arrangements. The products apart have no energy here, so no rise to them is counted.", "°C": [200, 300, 400], "forward": {"rev-vdW-DF2_zero_point_change_to_the_top_eV": -0.18, "rev-vdW-DF2_prefactor_over_the_top_at_300_°C_per_s": "2.3e+12", "log10_rate_constant_per_s": {"rev-vdW-DF2": [0.3, 2.5, 4.0], "r²SCAN+rVV10": [1.3, 3.3, 4.7], "optB88-vdW": [-0.9, 1.5, 3.2], "RPBE": [-2.2, 0.4, 2.2], "range": [3.5, 2.9, 2.5], "range_without_RPBE": [2.2, 1.8, 1.5]}}, "from_the_gas": {"about": "Of an ideal gas that is trapped at every collision, and then either leaves or takes this step, on 15 sites a nm².", "collisions_per_site_and_s_at_10_Pa": [5600.0, 5100.0, 4700.0], "log10_chance_per_collision": {"rev-vdW-DF2": [0.0, 0.0, 0.0], "r²SCAN+rVV10": [0.0, 0.0, 0.0], "optB88-vdW": [0.0, 0.0, 0.0], "RPBE": [-12.4, -11.1, -10.2], "range": [12.4, 11.1, 10.2], "range_without_RPBE": [0.0, 0.0, 0.0]}}}, "in_rev-vdW-DF2": {"apart": {"Cu(P(CH3)3)(Cp)*": "Cu to 4 Cu; C to 1 Cu (×3)"}, "along_the_path": {"before": {"eV_against_the_top_on_the_structures_mesh": -1.11, "parting_C17–H18_Å": 1.1, "bonded": "Cu to 5 Cu; C to 1 Cu (×3)"}, "top": {"eV_against_the_top_on_the_structures_mesh": 0.0, "parting_C17–H18_Å": 1.73, "bonded": "Cu to 5 Cu; C to 1 Cu (×3); C to 2 Cu; H to 1 Cu"}, "after": {"eV_against_the_top_on_the_structures_mesh": -0.73, "parting_C17–H18_Å": 3.45, "bonded": "Cu to 5 Cu; C to 1 Cu (×3); C to 2 Cu; H to 3 Cu"}}, "at_the_top": {"bonds_to_the_slab_Å": {"Cu1–Cu(l)": [2.5, 2.58, 2.6, 2.62, 2.64], "C15–Cu(l)": [2.34], "C17–Cu(l)": [1.99, 2.19], "H18–Cu(l)": [1.57], "C19–Cu(l)": [2.24], "C23–Cu(l)": [2.26]}, "own_bonds_Å": {"Cu1–P6": 2.28, "C2–P6": 1.84, "P6–C7": 1.83, "P6–C11": 1.84, "C15–C17": 1.45, "C17–C19": 1.44, "Cu1–C21": 2.3, "C19–C21": 1.44, "C15–C23": 1.42, "C21–C23": 1.43}, "bader_charge_e": -0.3, "bader_charges_e": {"Cu1": 0.16, "C2": -0.52, "P6": 1.53, "C7": -0.54, "C11": -0.52, "C15": -0.11, "C17": -0.27, "C19": -0.14, "C21": -0.12, "C23": -0.12}, "work_function_eV": {"the_layer_alone": 4.74, "with_it": 3.8}, "wavenumbers_cm-1": "1068i 33 46 56 85 98 109 123 149 154 163 176 187 201 207 213 235 239 254 263 273 326 527 562 586 644 695 704 710 722 768 772 795 813 820 822 831 927 930 934 979 997 1035 1069 1148 1251 1257 1268 1287 1294 1360 1364 1384 1388 1407 1410 1416 1423 1555 2894 2943 2945 2978 3019 3022 3022 3035 3040 3078 3093 3098 3117", "structure_Å": "Cu1 0.00 0.00 3.55; C2 -0.46 1.76 6.45; H3 -0.01 2.26 7.32; H4 -1.13 2.47 5.94; H5 -1.05 0.90 6.79; P6 0.85 1.24 5.26; C7 1.77 2.82 5.10; H8 2.71 2.63 4.54; H9 1.19 3.55 4.53; H10 2.02 3.22 6.09; C11 2.00 0.26 6.29; H12 1.55 -0.70 6.57; H13 2.29 0.80 7.19; H14 2.90 0.04 5.69; C15 -2.40 -2.77 3.66; H16 -2.82 -3.71 3.29; C17 -3.11 -1.51 3.68; H18 -4.80 -1.91 3.72; C19 -2.36 -0.64 4.55; H20 -2.73 0.30 4.98; C21 -1.18 -1.34 5.00; H22 -0.60 -1.09 5.89; C23 -1.23 -2.66 4.45; H24 -0.60 -3.49 4.77; Cu(l) -2.40 0.16 2.46; Cu(l) -0.69 1.95 1.94; Cu(l) -0.25 -0.38 1.09; Cu(l) 1.68 1.17 1.93; Cu(l) 1.76 -1.28 2.17; Cu(l) -0.50 -2.53 2.32; Cu(l) -4.57 -1.06 2.41"}}, "doubts": ["Some of these results are doubtful; see the notes after them."], "notes_on_the_results": {"doubts": ["Cu(P(CH3)3)(Cp)* has a ring that lies on the surface, and holds its Cu by only one carbon, so it's well on the way to splitting.", "On PET-MAD 22 of 112 starts of Cu(P(CH3)3)(Cp)* broke up, so it may split as it lands. Its state is only the lowest that stayed whole.", "The top moves distant atoms of the slab or the layer by up to 0.59 Å, so its energy may include a change of the face itself.", "The layer itself may not last. In rev-vdW-DF2 a structure of it in which one of the slab's atoms left its site lay 0.98 eV lower, and was set aside."]}, "run_times": ["a search for a fragment's layers with the learned potential PET-MAD (153 atoms): 6,309 s on 16 vCPUs (AMD EPYC).", "anneals by molecular dynamics, and relaxations with a learned potential, and not DFT (150 atoms): 49 s on one shared H100.", "relaxations with a learned potential, and not DFT (150 atoms): 2 s on one shared H100.", "rev-vdW-DF2 relaxation of a slab in our DFT code, 5 runs (150 atoms): 240 to 1,062 s each on 16 vCPUs (AMD EPYC, Intel Xeon).", "a run of our DFT code that needed more memory, 3 runs (150 to 174 atoms): 321 to 640 s each on 16 vCPUs (AMD EPYC, Intel Xeon).", "rev-vdW-DF2 single point on a slab in our DFT code, with a search for lower electronic states, 3 runs (150 to 174 atoms): 372 to 579 s each on 32 vCPUs (Intel Xeon).", "a search for a fragment's poses with the learned potential PET-MAD (174 atoms): 3,253 s on 16 vCPUs (Intel Xeon).", "a search for a step's saddles with the learned potential PET-MAD (174 atoms): 4,340 s on 16 vCPUs (Intel Xeon).", "rev-vdW-DF2 search for a saddle and its ends in our DFT code, with the learned potential PET-MAD choosing the steps (174 atoms): 3,943 s on 16 vCPUs (AMD EPYC).", "r²SCAN+rVV10 single point on a slab in our DFT code, with a search for lower electronic states, 2 runs (150 to 174 atoms): 415 to 1,130 s each on 16 vCPUs (Intel Xeon).", "optB88-vdW single point on a slab in our DFT code, with a search for lower electronic states, 2 runs (150 to 174 atoms): 139 to 278 s each on 16 vCPUs (Intel Xeon).", "RPBE single point on a slab in our DFT code, with a search for lower electronic states, 2 runs (150 to 174 atoms): 112 to 143 s each on 16 vCPUs (Intel Xeon).", "rev-vdW-DF2 single point on a slab in our DFT code, with a search for lower electronic states (150 atoms): 130 s on 16 vCPUs (Intel Xeon).", "rev-vdW-DF2 force constants of an adsorbate by finite differences in our DFT code, 4 runs (174 atoms): 1,370 to 1,729 s each on 16 vCPUs (AMD EPYC)."]}